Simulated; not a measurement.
{"material": "amorphous SiO₂/largely crystalline HfO₂ with an oxide layer of 50% La and 50% Th", "family": "dipole layers between amorphous silica and largely crystalline hafnia", "design": {"dopant": "Th", "codopant": "La", "share": 50}, "added_cations_1e14_per_cm2": {"La": 3.63, "Th": 3.63}, "method": "Learned potentials made this structure. NEP89 quenched the two films, and PET-MAD relaxed them, and then, with every mass set to 25 u, melted the middle of the stack at 5000 K, held it at 3200 K for 4.5 ps, cooled it to 1400 K in 9 ps and then to 100 K, and relaxed it. r²SCAN at 500 eV (PAW, Γ point, dipole correction) then relaxed it for up to 12 steps, towards 0.12 eV/Å. Atoms tagged 0 stayed where the potentials put them, and those tagged 2 moved as one body. The undoped stacks' and crystalline oxides' values were calculated beforehand in the DFT code, with the same PAW files. A threshold shift is the vacuum step of a blank, which is the same stack with a layer of HfO₂, less this stack's.", "check_against_measurements": "This method missed its check: for six elements, differences between mean shifts were 0.32 V off, where 0.25 was allowed and predicting no change gives 0.44. That supports a large change's direction, and not its size. The other quantities are unchecked. No measured shift was compared for Th.", "limits": "There is no silicon channel, gate metal or fixed charge, and the layer was put at the interface by hand. The potentials have no explicit long-range electrostatics. PET-MAD's energies favour large dipoles more than r²SCAN's do, so it probably exaggerates differences between layers. The slab's free faces can set its gap. The melt's height is fixed by an assumed volume for each oxide, which the added thickness mostly repeats.", "note": "This is one small glass. Its step scatters from glass to glass by 0.6 to 1.2 V, depending on the layer, so only the mean of many is a prediction. A state's shares are as the DFT code divides it among the atoms, and another division would give other shares.", "zero_of_the_shifts": "The blank only adds HfO₂ to HfO₂, which should shift nothing, yet its vacuum step lies 0.26 ± 0.05 V from that of the stack with no layer, for an unknown cause. So the zero of these shifts is unsure by about that much, and those from the blank were mostly more negative than the measured ones.", "threshold_shift_of_all_cells_V": {"mean": -0.472, "standard_error": 0.069, "cells": 128, "mean_from_the_stack_with_no_layer": -0.207}, "r2SCAN": {"vacuum_step_hafnia_less_silica_eV": -1.383, "slab_gap_eV": 3.998, "highest_filled_state_shares": {"O": 0.95, "Si": 0.02, "Hf": 0.02, "Th": 0.0, "La": 0.02}, "lowest_empty_state_shares": {"O": 0.38, "Si": 0.0, "Hf": 0.42, "Th": 0.02, "La": 0.17}, "threshold_shift_V": -0.62, "largest_force_left_eV_per_angstrom": 0.067, "dopants": {"La": {"effective_coordination_number": 4.8, "oxygen_bond_angstrom": 2.416, "share_of_its_oxygens_on_Si": 0.52, "share_of_its_oxygens_on_Hf": 0.57}, "Th": {"effective_coordination_number": 6.29, "oxygen_bond_angstrom": 2.377, "share_of_its_oxygens_on_Si": 0.41, "share_of_its_oxygens_on_Hf": 0.59}}, "Si_O_Si_bridges": 39, "oxygens_on_one_Si": 18, "O_O_bonds": 0}, "structure_from_the_learned_potentials": {"cell_angstrom": [10.5, 10.5, 30.0], "elements": "O O Si O Si Si Si O O O O Si O O O O O O O Si O Si O Si O Si Si O O Si O Si O O O O O Si O O Si O Si Si O O Si O O O O Si Si O O O Si O Si O O O O O O O O Si O Si Si O Hf O O Hf O Hf O O Hf O Hf O O O O O Hf Hf O O Hf O O O O Hf O O Hf O O O O O O O Hf Hf O O O O Hf O Hf O Hf Hf O O Hf Hf Hf O O Hf O O Hf O Hf O O O O Hf O Hf O O O O Th Th O O La Th O O O O La O O O La O O O O La O Th", "tags": "0111000110110110100101010110110110111100010001011111101100011000100111012211111112222121122112112121121111221221212222211222112122222111221121211111111111111111111111", "positions_angstrom": [[1.367, 3.552, 9.14], [0.442, 5.005, 11.117], [6.89, 4.807, 9.715], [4.175, 6.458, 12.778], [2.68, 0.043, 7.345], [1.785, 3.06, 7.644], [7.221, 2.867, 6.029], [2.896, 10.186, 14.654], [7.314, 8.8, 11.437], [1.906, 1.447, 7.577], [5.749, 0.338, 11.005], [3.269, 2.82, 12.426], [5.672, 4.278, 8.732], [1.633, 9.994, 11.968], [8.0, 8.053, 13.871], [3.459, 10.0, 8.691], [1.886, 5.304, 15.829], [0.466, 3.497, 6.719], [2.461, 7.602, 8.67], [1.834, 2.355, 17.421], [6.526, 1.433, 5.628], [8.504, 8.223, 12.353], [8.234, 2.994, 7.381], [7.17, 10.201, 10.614], [9.153, 5.465, 6.651], [5.212, 5.313, 12.311], [7.677, 1.968, 13.98], [6.089, 9.77, 6.862], [8.204, 0.893, 10.959], [8.529, 2.455, 11.194], [8.081, 5.749, 8.969], [0.623, 9.105, 11.105], [10.032, 2.589, 10.663], [5.876, 3.805, 6.242], [1.92, 2.832, 11.554], [9.102, 6.7, 12.012], [6.159, 5.577, 10.982], [0.822, 3.519, 10.619], [10.291, 7.312, 7.964], [7.688, 7.738, 7.439], [4.943, 3.433, 7.552], [3.388, 2.312, 16.79], [8.811, 6.591, 7.772], [9.366, 3.856, 6.499], [3.839, 0.305, 6.197], [3.847, 1.312, 12.322], [5.399, 0.698, 6.594], [0.53, 5.917, 13.583], [6.059, 5.008, 13.687], [1.992, 7.758, 14.833], [4.335, 3.945, 11.993], [0.189, 6.28, 12.037], [7.975, 3.104, 16.864], [5.242, 8.067, 8.652], [7.594, 3.505, 10.407], [8.495, 9.278, 16.934], [3.756, 8.474, 9.223], [8.5, 3.417, 5.109], [6.584, 8.789, 8.029], [7.601, 3.072, 15.207], [1.088, 7.526, 11.498], [1.533, 9.385, 7.048], [3.312, 3.668, 7.342], [7.314, 9.8, 9.078], [8.576, 2.759, 12.817], [0.505, 9.265, 9.441], [5.182, 1.82, 7.784], [5.315, 0.673, 12.531], [6.231, 1.817, 13.233], [1.031, 6.469, 15.065], [1.046, 8.33, 8.227], [3.805, 8.452, 10.804], [8.473, 9.725, 23.356], [4.975, 0.66, 24.884], [8.483, 4.721, 21.201], [2.675, 9.221, 16.425], [3.536, 8.431, 19.79], [9.908, 0.102, 17.629], [0.19, 5.609, 18.72], [6.693, 8.183, 19.583], [10.214, 8.837, 20.541], [10.22, 5.592, 23.075], [1.468, 4.473, 23.36], [3.223, 0.337, 23.072], [3.221, 5.584, 23.066], [8.497, 4.643, 16.922], [10.223, 0.342, 23.064], [0.937, 2.489, 16.094], [3.224, 3.544, 20.449], [6.722, 7.06, 24.457], [1.47, 0.659, 24.885], [5.318, 9.792, 13.372], [5.084, 1.354, 17.592], [1.468, 3.101, 24.835], [4.73, 8.685, 16.363], [8.878, 1.835, 17.258], [4.967, 3.102, 24.838], [3.239, 10.421, 20.112], [3.22, 3.058, 22.878], [4.174, 5.355, 17.22], [6.876, 10.421, 20.335], [8.47, 5.912, 24.891], [10.431, 8.597, 18.562], [1.328, 4.248, 21.222], [1.062, 1.279, 18.394], [9.003, 7.125, 20.305], [10.221, 8.315, 22.878], [6.721, 8.314, 22.874], [6.428, 3.476, 19.924], [10.222, 7.062, 24.463], [4.972, 5.911, 24.88], [4.996, 10.287, 21.132], [10.223, 3.066, 22.877], [8.418, 9.501, 21.341], [3.223, 7.057, 24.453], [3.222, 8.31, 22.87], [10.223, 1.809, 24.458], [6.723, 0.341, 23.067], [6.723, 1.807, 24.462], [3.158, 7.072, 21.09], [9.564, 0.179, 19.625], [8.473, 0.659, 24.884], [1.472, 9.724, 23.356], [3.222, 1.807, 24.463], [10.326, 5.582, 20.682], [5.002, 4.138, 21.245], [8.471, 8.354, 24.83], [2.114, 5.611, 17.877], [4.971, 8.352, 24.828], [8.474, 3.101, 24.832], [4.971, 4.469, 23.36], [6.723, 5.588, 23.068], [8.472, 4.476, 23.362], [4.695, 2.497, 19.388], [6.285, 0.052, 18.481], [6.63, 5.517, 19.358], [1.474, 8.352, 24.829], [4.973, 9.723, 23.356], [2.433, 1.726, 20.655], [6.963, 6.707, 20.944], [1.474, 5.911, 24.886], [0.843, 10.124, 16.276], [6.717, 3.062, 22.881], [1.426, 9.876, 21.131], [8.9, 7.074, 17.804], [3.31, 8.576, 12.912], [10.147, 6.744, 15.874], [2.065, 3.591, 18.509], [4.142, 4.154, 15.333], [6.811, 9.49, 15.455], [6.569, 3.014, 17.757], [3.476, 10.492, 18.096], [8.333, 0.58, 14.406], [2.763, 2.982, 13.946], [0.128, 1.836, 20.69], [6.969, 7.04, 16.464], [3.165, 5.591, 19.698], [5.067, 6.805, 21.386], [8.029, 5.678, 14.728], [1.066, 7.13, 20.999], [9.719, 9.222, 11.932], [7.436, 1.856, 20.411], [5.838, 0.948, 15.858], [1.133, 1.074, 14.344], [2.568, 7.52, 17.55], [5.08, 7.249, 18.087]]}, "structure_after_r2SCAN": {"cell_angstrom": [10.5, 10.5, 30.0], "elements": "O O Si O Si Si Si O O O O Si O O O O O O O Si O Si O Si O Si Si O O Si O Si O O O O O Si O O Si O Si Si O O Si O O O O Si Si O O O Si O Si O O O O O O O O Si O Si Si O Hf O O Hf O Hf O O Hf O Hf O O O O O Hf Hf O O Hf O O O O Hf O O Hf O O O O O O O Hf Hf O O O O Hf O Hf O Hf Hf O O Hf Hf Hf O O Hf O O Hf O Hf O O O O Hf O Hf O O O O Th Th O O La Th O O O O La O O O La O O O O La O Th", "tags": "0111000110110110100101010110110110111100010001011111101100011000100111012211111112222121122112112121121111221221212222211222112122222111221121211111111111111111111111", "positions_angstrom": [[1.367, 3.552, 9.14], [0.307, 4.998, 11.028], [6.88, 4.834, 9.7], [4.187, 6.461, 12.82], [2.68, 0.043, 7.345], [1.785, 3.06, 7.644], [7.221, 2.867, 6.029], [2.888, 10.253, 14.547], [7.251, 8.831, 11.421], [1.906, 1.447, 7.577], [5.689, 0.376, 10.9], [3.252, 2.91, 12.347], [5.672, 4.278, 8.732], [1.619, 9.972, 11.952], [7.963, 8.06, 13.815], [3.459, 10.0, 8.691], [1.848, 5.377, 15.712], [0.466, 3.497, 6.719], [2.461, 7.602, 8.67], [1.79, 2.456, 17.245], [6.526, 1.433, 5.628], [8.458, 8.242, 12.299], [8.234, 2.994, 7.381], [7.123, 10.227, 10.593], [9.153, 5.465, 6.651], [5.2, 5.347, 12.236], [7.642, 2.017, 13.864], [6.089, 9.77, 6.862], [8.154, 0.907, 10.966], [8.507, 2.466, 11.141], [8.081, 5.749, 8.969], [0.6, 9.094, 11.093], [9.997, 2.546, 10.564], [5.876, 3.805, 6.242], [1.819, 2.887, 11.604], [9.02, 6.717, 11.922], [6.143, 5.656, 10.922], [0.756, 3.515, 10.589], [10.291, 7.312, 7.964], [7.688, 7.738, 7.439], [4.943, 3.433, 7.552], [3.34, 2.373, 16.637], [8.811, 6.591, 7.772], [9.366, 3.856, 6.499], [3.839, 0.305, 6.197], [3.808, 1.396, 12.207], [5.399, 0.698, 6.594], [0.421, 5.895, 13.499], [6.1, 4.982, 13.557], [1.911, 7.808, 14.683], [4.29, 4.024, 11.825], [0.102, 6.278, 11.951], [7.944, 3.175, 16.719], [5.242, 8.067, 8.652], [7.565, 3.53, 10.393], [8.48, 9.364, 16.801], [3.756, 8.474, 9.223], [8.5, 3.417, 5.109], [6.584, 8.789, 8.029], [7.565, 3.118, 15.082], [1.034, 7.504, 11.439], [1.533, 9.385, 7.048], [3.312, 3.668, 7.342], [7.314, 9.8, 9.078], [8.598, 2.806, 12.751], [0.505, 9.265, 9.441], [5.182, 1.82, 7.784], [5.276, 0.761, 12.42], [6.218, 1.913, 13.066], [0.976, 6.512, 14.94], [1.046, 8.33, 8.227], [3.807, 8.431, 10.798], [8.474, 9.842, 23.18], [4.976, 0.778, 24.707], [8.475, 4.842, 21.04], [2.627, 9.31, 16.319], [3.538, 8.538, 19.652], [9.891, 0.184, 17.464], [0.16, 5.718, 18.582], [6.73, 8.254, 19.415], [10.214, 8.95, 20.388], [10.221, 5.71, 22.899], [1.469, 4.591, 23.184], [3.224, 0.454, 22.896], [3.222, 5.702, 22.889], [8.476, 4.707, 16.763], [10.224, 0.459, 22.888], [0.871, 2.572, 15.933], [3.212, 3.64, 20.271], [6.723, 7.178, 24.281], [1.471, 0.776, 24.709], [5.305, 9.896, 13.286], [5.037, 1.438, 17.411], [1.469, 3.218, 24.658], [4.666, 8.707, 16.136], [8.847, 1.922, 17.142], [4.968, 3.22, 24.662], [3.234, 10.522, 19.947], [3.221, 3.176, 22.702], [4.152, 5.458, 17.103], [6.868, 10.477, 20.109], [8.47, 6.03, 24.715], [10.446, 8.708, 18.418], [1.322, 4.359, 21.048], [1.047, 1.36, 18.222], [9.01, 7.242, 20.165], [10.222, 8.433, 22.702], [6.722, 8.431, 22.698], [6.385, 3.556, 19.728], [10.223, 7.18, 24.286], [4.973, 6.028, 24.704], [5.003, 10.401, 20.949], [10.224, 3.183, 22.701], [8.41, 9.62, 21.172], [3.223, 7.175, 24.277], [3.223, 8.427, 22.693], [10.224, 1.926, 24.282], [6.724, 0.459, 22.89], [6.724, 1.924, 24.286], [3.155, 7.169, 20.93], [9.531, 0.284, 19.456], [8.474, 0.776, 24.708], [1.472, 9.841, 23.18], [3.223, 1.925, 24.286], [10.326, 5.702, 20.538], [4.995, 4.228, 21.066], [8.472, 8.472, 24.654], [2.072, 5.705, 17.739], [4.972, 8.47, 24.651], [8.475, 3.218, 24.656], [4.972, 4.587, 23.183], [6.724, 5.706, 22.892], [8.473, 4.593, 23.186], [4.654, 2.587, 19.196], [6.198, 0.071, 18.272], [6.63, 5.597, 19.192], [1.475, 8.47, 24.652], [4.974, 9.841, 23.18], [2.414, 1.828, 20.485], [6.97, 6.764, 20.787], [1.475, 6.029, 24.71], [0.806, 10.202, 16.1], [6.718, 3.18, 22.705], [1.431, 9.985, 20.962], [8.872, 7.196, 17.681], [3.329, 8.609, 12.904], [10.103, 6.816, 15.753], [2.026, 3.683, 18.343], [4.211, 4.286, 15.216], [6.76, 9.561, 15.33], [6.52, 3.094, 17.576], [3.437, 10.547, 17.922], [8.266, 0.613, 14.28], [2.843, 3.075, 13.887], [0.107, 1.95, 20.49], [6.938, 7.12, 16.384], [3.154, 5.691, 19.547], [5.073, 6.895, 21.218], [8.076, 5.681, 14.583], [1.072, 7.235, 20.867], [9.685, 9.227, 11.893], [7.392, 1.933, 20.184], [5.796, 1.048, 15.684], [1.149, 1.153, 14.186], [2.54, 7.609, 17.427], [5.066, 7.342, 17.921]]}, "run_times": ["melt and quench of 2 cells with the learned potential PET-MAD, 64 runs (166 atoms): 2,621 to 6,286 s each on 4 vCPUs (AMD EPYC, Intel Xeon).", "r²SCAN relaxation, 128 runs (166 atoms): 142 to 2,035 s each on 16 vCPUs (AMD EPYC, Intel Xeon).", "HSE06 single point, 4 runs (166 atoms): 445 to 639 s each on 16 vCPUs (AMD EPYC)."]}